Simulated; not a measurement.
{"formula": "IrP3", "space_group": "Im-3", "property": "self-trapping of a carrier as a small polaron", "of": {"carrier": "electron"}, "method": {"name": "r²SCAN supercell at one k-point, searched from several distortions in PBEsol, with the carrier's self-interaction avoided by taking its energy from an orbital of the distorted, neutral cell and its forces from a run with a twentieth of it", "program": "VASP 6.6.1, with our DFT code for the permittivities", "known_error": "In 34 cases in oxides and halides, of which only three were free holes, it agreed with measurement on whether a carrier traps itself."}, "notes": ["A starting distortion around a single atom was calculated for Ir, and for no other element.", "The values leave out spin–orbit coupling."], "caution": "The crystal's structure or ground state is in some doubt; see the notes after the results.", "values": {"trapping_energy_eV": 0.0}, "structure": {"cell": {"a": 8.043}, "sites": [["Ir", "8c", 0.25, 0.25, 0.25], ["P", "24g", 0, 0.1392, 0.3542]], "relaxed_in": "r²SCAN", "starting_structure": "a calculated one from the Materials Project"}, "ground_state": {"method": "r²SCAN", "program": "our DFT code", "energy_above_hull_meV_per_atom": 0, "magnetic_order": "none"}, "notes_on_the_results": {"notes": ["The supercell has 64 atoms, and its images lie 11.4 Å apart. In that cell, at one mean-value k-point, away from Γ, VASP relaxed three starting distortions with PBEsol, in which none bound the electron, and then the likeliest of them with r²SCAN. In r²SCAN, at that k-point, the undistorted cell's lowest empty orbital is 61% on Ir and 39% on P, counting only what lies within spheres about the atoms, which would miss much of it if it is s-like.", "No self-trapped electron was found. From the likeliest starting structure it spread too far to count as localised in both functionals, even when the forces that it exerts on the atoms were artificially increased. So the trapping energy is given as 0. A large polaron, wider than the cell, isn't ruled out.", "The remaining notes are on the crystal's structure and ground state.", "In r²SCAN, a gap as narrow as this crystal's is often half the real one, or less."]}, "run_times": {"this_property": ["Our DFT code, r²SCAN single point (16 atoms, 32 k-points): 8 s on 4 vCPUs (AMD EPYC).", "Our DFT code, r²SCAN DFPT Γ-point phonons, permittivity and Born charges with their ground state (16 atoms, 6×6×6 k-mesh, further k-points of its own for the field's response): 79 s on 16 vCPUs (AMD EPYC)."]}}